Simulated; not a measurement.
{"formula": "TeI4", "space_group": "I4_1/amd", "property": "relaxed structure and ground state", "method": {"name": "r²SCAN+D4", "program": "dft", "in_general": "The crystal is relaxed with density functional theory in a plane-wave PAW code, using r²SCAN+D4, with spin. That is r²SCAN, a meta-GGA functional, with the D4 correction for dispersion forces. DFT starts from a learned potential's guess (PET-MAD or PET-OMat) where that lies near the starting structure, and from the starting structure too where the guess goes far. A few collinear magnetic orders are tried wherever a moment survives, and the relaxation keeps the starting symmetry unless such an order lowers it. All this is at 0 K, for perfectly ordered crystals, without zero-point energy, spin–orbit coupling or a Hubbard U. D4 adds an attraction between pairs of atoms, whose strength goes by their elements, their numbers of neighbours and their estimated charges, and a term for triples. For many elements the pairs' strength can change abruptly with the number of neighbours, which put steps of up to 40 meV per atom in the energies of their measured crystals as we scaled the cells. Such steps turned up with Be, Na, Mg, K, Ca, Cr, Mn, Fe, Co, Ni, Rb, Sr, Tc, Ru, Pd, In, Sn, Cs, Ba, Eu, Re, Os, Tl and Pb, though seldom with some of them. Smaller ones, of up to about 7 meV per atom, also turned up with some of the other elements, most often Mo and W.", "caveats": ["Spin–orbit coupling, which is left out, may narrow this gap. In our tests on 207 iodides, pooled over methods from PBE and r²SCAN to hybrids and G₀W₀, it took 0.2 eV off the gap in the median, and up to 0.5."]}, "values": {"volume_Å3_per_atom": 43.37, "density_g_per_cm3": 4.86, "formation_energy_eV_per_atom": -0.127, "band_gap_eV": 1.85, "least_direct_gap_eV": 1.88, "magnetic_order": "none"}, "structure": {"origin_choice": 2, "cell": {"a": 17.071, "c": 11.907}, "sites": [["Te", "16h", 0, 0.1111, 0.2293], ["I", "16h", 0, 0.1214, 0.5035], ["I", "16h", 0, 0.1264, -0.0025], ["I", "32i", 0.1222, 0.0029, 0.2398]], "relaxed_in": "r²SCAN+D4", "starting_structure": "a calculated one from the Materials Project", "before_relaxation": {"space_group": "I4_1/amd", "origin_choice": 2, "cell": {"a": 17.337, "c": 12.095}, "sites": [["Te", "16h", 0, 0.1116, 0.23], ["I", "16h", 0, 0.124, 0.5014], ["I", "16h", 0, 0.1259, 0.0015], ["I", "32i", 0.1201, 0.0045, 0.2399]]}}, "notes_on_the_results": {"notes": ["Relaxed TeI₄: space group I4_1/amd, 40 atoms in the primitive cell, 43.37 Å³ per atom, 4.86 g/cm³", "Neighbours: Te has 6 I (3 at 2.77 to 2.79 and 3 at 3.24 to 3.27 Å). I1 has 3 Te (2 at 3.24 and 1 at 3.27 Å). I2 has 1 Te at 2.77 Å. I3 has 1 Te at 2.79 Å.", "The strongest bonds, judged by their lengths, form separate Te₄I₁₆ groups, and the shortest contact between those is I–I at 4.15 Å.", "Formation energy: −0.127 eV per atom, from trigonal Te (space group P3_121) and solid I₂ (space group Cmce).", "Magnetism: no moments survive from a start with parallel spins.", "Band gap (r²SCAN+D4): 1.85 eV, indirect, from the zone-boundary point k = (0.5, 0, 0.5) to a point near k = (0, 0, 0.53). At their nearest, the two edges' k-points lie 0.18 Å⁻¹ apart. The least direct gap is 1.88 eV, at a point near k = (0.31, 0, 0.48). Spin–orbit coupling, which is left out, may narrow this gap. In our tests on 207 iodides, pooled over methods from PBE and r²SCAN to hybrids and G₀W₀, it took 0.2 eV off the gap in the median, and up to 0.5. Here k is in the reciprocal axes of the conventional cell."]}, "run_times": {"this_calculation": ["The learned potential PET-MAD, first guess at the structure, which DFT may not use (40 atoms): 12 s on 4 vCPUs (AMD EPYC).", "r²SCAN+D4 single point (40 atoms, 2×2×2 k-mesh, spin-polarised): 28 s on 16 vCPUs (AMD EPYC).", "r²SCAN+D4 relaxation, 2 runs (40 atoms): 29 s (2×2×2 k-mesh, 6 steps) and 37 s (45 k-points, 2 steps) on 16 vCPUs (AMD EPYC).", "r²SCAN+D4 single point with band energies, 3 runs (40 atoms, 2×2×2 k-mesh): from 82 s (bands at 29 k-points) to 94 s (bands at 60 k-points) on 16 vCPUs (AMD EPYC), summing to 4.4 min.", "Together these used 97 vCPU-minutes."]}}